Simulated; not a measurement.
{"formula": "Ca2ZnMoO6", "space_group": "R3", "property": "lattice thermal conductivity", "of": {"temperature_K": 600}, "method": {"name": "the phonons' Boltzmann equation with three-phonon, four-phonon and isotope scattering, and wave-like tunnelling between branches, on forces from r²SCAN", "program": "The DFT code, phono3py 4.13 and FourPhonon 1.3, with our own scripts for the force constants", "known_error": "In our tests near 300 K, some in PBEsol, crystals that were too anharmonic for this method or had imaginary modes came out at 0.3 to 4 times the measured value."}, "notes": ["The crystal is taken as perfectly ordered, and any mixing of its elements on one kind of site, as in a solid solution, would usually lower the conductivity, and greatly if their masses differ widely.", "An element's sites are numbered in the order in which the structure lists them.", "Wavevectors q are in the reciprocal axes of the conventional cell.", "The remaining notes are on the crystal's structure and ground state.", "The gap in r²SCAN is typically 20 to 30% too narrow, by our tests."], "caution": "Some of these results are doubtful; see the notes after them.", "values": {"conductivity_W_per_m_K": null}, "structure": {"cell": {"a": 5.5, "c": 13.538}, "sites": [["Ca", "3a", 0, 0, 0], ["Ca", "3a", 0, 0, 0.4985], ["Zn", "3a", 0, 0, 0.7377], ["Mo", "3a", 0, 0, 0.2305], ["O", "9b", 0.0098, 0.4242, 0.9681], ["O", "9b", 0.0926, 0.7329, 0.8063]], "relaxed_in": "r²SCAN", "starting_structure": "a calculated one from the Alexandria database"}, "ground_state": {"method": "r²SCAN", "program": "dft", "energy_above_hull_meV_per_atom": 56, "magnetic_order": "none"}, "notes_on_the_results": {"notes": ["The conductivity isn't settled, since at 600 K the calculated widths of its phonons are on average 9.8% of their frequencies, and we trust this perturbation theory only up to 8%. The fitted force constants give no imaginary phonon.", "The solution itself came to 1.95 W/(m K), as a mean over directions. That and the figures below may be far off, and count as no values. In our tests, crystals that were too anharmonic mostly came out at 0.4 to 0.9 times their measured conductivities, but CuI at 4 times. The force constants were fitted to the forces in 142 randomly displaced supercells, with Born charges found by perturbation theory with r²SCAN.", "By direction, the solution came to 2.03 W/(m K) in the plane of a and b, and 1.78 along c.", "The heat capacity is 3.28 MJ/(m³ K). In displacements as large as classical thermal motion's, the cubic forces are 23% of the harmonic ones. The strongest bonds set that figure, which says little of a loosely held atom. Over all the modes, most of which carry little heat, the phonons' widths are on average 9.8% of their frequencies. Four-phonon collisions make 15% of the scattering of those that carry the heat.", "Half of the heat is carried by phonons below 70 cm⁻¹, and nine tenths below 220, in a spectrum that reaches 802. Half is carried by free paths of over 6.2 nm, in modes that hold 0.62% of the heat capacity. Half is carried by phonons that are faster than 3.0 km/s, and half by those that live longer than 2.0 ps. These medians follow whichever modes still carry the heat, so more scattering can raise them.", "By frequency, in steps of 50 cm⁻¹ from zero, the shares of the heat are 24, 47, 12, 6, 2, 2, 1 and 2%, with 5% above 400. By branch, counted from the lowest at each wavevector, the first 6 carry 20, 30, 26, 2, 2 and 2%, and the other 24 together 17%.", "These are the 8 modes with the largest shares of the heat on this mesh of 729 wavevectors, each with its number of equivalent wavevectors, its frequency, speed and lifetime, and their joint share: branch 3 at q = (1/9, 0, 0), ×6, 55 cm⁻¹, 6.9 km/s, 3.5 ps, 7.6%; branch 2 at q = (1/9, 0, 0), ×6, 26 cm⁻¹, 3.4 km/s, 9.8 ps, 5.1%; branch 3 at q = (0, 0, 1/3), ×2, 51 cm⁻¹, 6.0 km/s, 7.7 ps, 5.0%; branch 3 at q = (0, 1/9, 1/3), ×6, 70 cm⁻¹, 6.0 km/s, 2.1 ps, 3.2%; branch 3 at q = (1/9, 0, 1/3), ×6, 73 cm⁻¹, 6.0 km/s, 2.0 ps, 3.1%; branch 2 at q = (0, 1/9, 1/3), ×6, 42 cm⁻¹, 3.3 km/s, 6.7 ps, 3.1%; branch 2 at q = (1/9, 0, 1/3), ×6, 40 cm⁻¹, 3.4 km/s, 6.2 ps, 3.0%; branch 1 at q = (0, 1/9, 1/3), ×6, 39 cm⁻¹, 3.3 km/s, 6.5 ps, 3.0%. The modes nearest Γ also stand for the longer waves that the mesh misses, so their shares, and those of the lowest frequencies, depend on the mesh. The four-phonon rates are sampled at random, so the lifetime and share of a mode that is scattered mostly that way can be far off.", "It would be 10% higher without four-phonon scattering, the same with one isotope of each element, and the same by relaxation times, which treat every collision as resisting the flow. Tunnelling between modes gives 44% of it, or 0.85 W/(m K), which is left out of the shares of the heat above. Our own correction for the longest sound waves, which phono3py's mesh samples poorly, gives 9% of the conductivity. In grains of 100 nm, whose walls scatter every phonon, it is 1.82 W/(m K), or 93% as much. That includes 0.85 W/(m K) of tunnelling, which was calculated again with the walls' scattering added to the modes' widths. Of the heat in those grains, tunnelling aside, half is carried below 71 cm⁻¹ and nine tenths below 255, and the lowest three branches carry 73%. With tunnelling, the conductivity within such a grain is 1.91 W/(m K) along a, 1.91 along b and 1.63 along c. Tunnelling isn't calculated again for the mean values without four-phonon scattering and with one isotope of each element, but is held at 0.85 W/(m K).", "By the fitted force constants, the lowest optical mode at Γ is 139 cm⁻¹, with 79% of its kinetic energy on O (52% on O1 and 27% on O2) and 12% on Ca; and the lowest mode of the waves that double the cell, at q = (1/2, 0, 1/2), is 77 cm⁻¹, with 34% of its kinetic energy on Ca (21% on Ca1 and 13% on Ca2), 32% on O (23% on O1) and 29% on Mo. A mode can be low because its atoms are heavy, so these shares needn't show which atom is held most loosely.", "At 600 K its phonons are strongly damped. Heat then also shifts their frequencies, which is left out, and can change the value by a third or more.", "A separate calculation of its harmonic spectrum, by frozen waves, found no imaginary mode at its own wavevectors."]}, "run_times": {"this_property": ["Drawing of randomly displaced supercells: 2 s on 4 vCPUs (AMD EPYC).", "r²SCAN single point, 144 runs: from 8 s (30 atoms, 12 k-points) to 52 s (50 atoms, 9 k-points) on 4 vCPUs, summing to 47 min.", "r²SCAN single point, 2 runs (50 atoms, 12 k-points): 7 to 8 s each on 16 vCPUs (AMD EPYC).", "r²SCAN DFPT permittivity and Born charges with their ground state (10 atoms, 5×5×5 k-mesh, further k-points of its own for the field's response): 12 s on 16 vCPUs (AMD EPYC).", "phono3py and FourPhonon, phonon Boltzmann transport with three-phonon scattering and randomly sampled four-phonon processes, after a fit of force constants to given forces (10 atoms, 729 three-phonon q-points): 3.1 min on 16 vCPUs (Intel Xeon).", "Together these used 4.1 vCPU-hours."]}}